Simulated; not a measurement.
{"formula": "CuAuGa", "space_group": "I4mm", "property": "Bader charges", "method": {"name": "r²SCAN, with Bader's analysis of the density", "program": "our DFT code", "known_error": "In our tests on over 100 crystals, our DFT code's and VASP's mean charges of an element differed by 0.01 e in the median, and by about 0.3 e at most, in perchlorates, where our DFT code's match a calculation with all the electrons."}, "notes": ["A Bader charge is not an oxidation state: in a salt it's usually smaller, and in an alloy it also counts how the atoms share the space.", "Our own script averages the atoms' charges, and gives any maximum of the density on a bond between two like atoms of a non-metal or metalloid to those atoms.", "Electrons between the atoms, as in an electride, count as an atom's unless the density has a maximum there.", "The values leave out spin–orbit coupling."], "values": {"mean_charges_e": {"Cu": 0.17, "Au": -0.7, "Ga": 0.53}, "mean_basin_volumes_Å3": {"Cu": 12.1, "Au": 19.8, "Ga": 13.0}}, "structure": {"cell": {"a": 3.332, "c": 8.079}, "sites": [["Cu", "2a", 0, 0, 0], ["Au", "2a", 0, 0, 0.3326], ["Ga", "2a", 0, 0, 0.6596]], "relaxed_in": "r²SCAN", "starting_structure": "a calculated one from the Alexandria database"}, "ground_state": {"method": "r²SCAN", "program": "our DFT code", "energy_above_hull_meV_per_atom": 63, "magnetic_order": "none"}, "run_times": {"this_property": ["Our DFT code, r²SCAN single point with Bader charges (3 atoms, 4,608 k-points): 18 s on 4 vCPUs (AMD EPYC)."]}}